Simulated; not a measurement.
{"material": "amorphous SiO₂/largely crystalline HfO₂ with an oxide layer of 75% Sr and 25% Ge", "family": "dipole layers between amorphous silica and largely crystalline hafnia", "design": {"dopant": "Ge", "codopant": "Sr", "share": 75}, "added_cations_1e14_per_cm2": {"Ge": 1.81, "Sr": 5.44}, "method": "Learned potentials made this structure. NEP89 quenched the two films, and PET-MAD relaxed them, and then, with every mass set to 25 u, melted the middle of the stack at 5000 K, held it at 3200 K for 4.5 ps, cooled it to 1400 K in 9 ps and then to 100 K, and relaxed it. r²SCAN at 500 eV (PAW, Γ point, dipole correction) then relaxed it for up to 12 steps, towards 0.12 eV/Å. Atoms tagged 0 stayed where the potentials put them, and those tagged 2 moved as one body. The undoped stacks' and crystalline oxides' values were calculated beforehand in the DFT code, with the same PAW files. A threshold shift is the vacuum step of a blank, which is the same stack with a layer of HfO₂, less this stack's.", "check_against_measurements": "This method missed its check: for six elements, differences between mean shifts were 0.32 V off, where 0.25 was allowed and predicting no change gives 0.44. That supports a large change's direction, and not its size. The other quantities are unchecked. No measured shift was compared for Ge. Measured with Sr alone, in other stacks: the most negative of five caps of unknown dose (Kirsch et al., Applied Physics Letters, 2008), whose shifts were 0.25 to 0.6 V in size (Sivasubramani et al., VLSI Symposium 2007).", "limits": "There is no silicon channel, gate metal or fixed charge, and the layer was put at the interface by hand. The potentials have no explicit long-range electrostatics. PET-MAD's energies favour large dipoles more than r²SCAN's do, so it probably exaggerates differences between layers. The slab's free faces can set its gap. The melt's height is fixed by an assumed volume for each oxide, which the added thickness mostly repeats.", "note": "This is one small glass. Its step scatters from glass to glass by 0.6 to 1.2 V, depending on the layer, so only the mean of many is a prediction. A state's shares are as the DFT code divides it among the atoms, and another division would give other shares.", "zero_of_the_shifts": "The blank only adds HfO₂ to HfO₂, which should shift nothing, yet its vacuum step lies 0.26 ± 0.05 V from that of the stack with no layer, for an unknown cause. So the zero of these shifts is unsure by about that much, and those from the blank were mostly more negative than the measured ones.", "threshold_shift_of_all_cells_V": {"mean": -0.923, "standard_error": 0.083, "cells": 128, "mean_from_the_stack_with_no_layer": -0.659}, "r2SCAN": {"vacuum_step_hafnia_less_silica_eV": -0.16, "slab_gap_eV": 3.898, "highest_filled_state_shares": {"O": 0.95, "Si": 0.0, "Hf": 0.05, "Ge": 0.0, "Sr": 0.0}, "lowest_empty_state_shares": {"O": 0.62, "Si": 0.07, "Hf": 0.03, "Ge": 0.04, "Sr": 0.24}, "threshold_shift_V": -1.695, "largest_force_left_eV_per_angstrom": 0.069, "dopants": {"Ge": {"effective_coordination_number": 3.95, "oxygen_bond_angstrom": 1.765, "share_of_its_oxygens_on_Si": 0.25, "share_of_its_oxygens_on_Hf": 0.38}, "Sr": {"effective_coordination_number": 4.73, "oxygen_bond_angstrom": 2.484, "share_of_its_oxygens_on_Si": 0.19, "share_of_its_oxygens_on_Hf": 0.67}}, "Si_O_Si_bridges": 46, "oxygens_on_one_Si": 4, "O_O_bonds": 0}, "structure_from_the_learned_potentials": {"cell_angstrom": [10.5, 10.5, 29.0], "elements": "O O O O O O O O O O Si O O Si O Si O Si Si Si O O Si O Si Si O O O O O O O O O Si Si Si Si O O O O Si Si Si Si O O O O O O Si O Si Si Si O Si Si O O O Si O O O O O O O Hf O O Hf O O O Hf Hf O Hf O Hf Hf Hf Hf O Hf O O Hf O O O Hf Hf Hf O O O O O O O O O O O O Hf Hf O Hf Hf O O O Hf O O Hf O O O O O Hf O O O O O O Hf O O Hf O O O O Hf Ge O O O O O Sr O Sr Sr Sr Sr O O Sr O O Ge", "tags": "000000101001100110010111001110000001011111110011010100101011101010111111111211222211112211212122112222211112221211221211111121212122122122112222111111111111111111", "positions_angstrom": [[5.554, 1.892, 6.18], [6.562, 4.452, 5.672], [10.26, 9.547, 7.618], [0.335, 1.472, 8.736], [4.855, 10.169, 7.545], [3.696, 0.195, 5.204], [9.46, 4.664, 11.897], [0.95, 10.071, 5.291], [6.474, 0.894, 15.019], [6.982, 8.707, 7.646], [5.445, 3.518, 6.474], [3.25, 7.535, 13.736], [4.6, 0.891, 11.459], [2.313, 3.588, 6.108], [0.058, 5.784, 7.883], [3.556, 6.964, 9.458], [2.787, 5.604, 12.187], [0.138, 5.9, 6.269], [1.889, 1.726, 8.34], [3.802, 6.909, 12.326], [4.656, 7.613, 8.45], [1.994, 7.074, 8.991], [2.191, 8.801, 14.023], [8.071, 3.86, 9.632], [2.177, 0.62, 5.664], [10.296, 10.442, 8.946], [6.907, 4.205, 11.916], [1.909, 0.986, 11.837], [8.745, 2.201, 11.558], [8.821, 9.131, 5.587], [3.919, 3.954, 6.016], [5.776, 3.847, 8.064], [0.394, 7.495, 5.919], [2.238, 0.575, 7.272], [6.264, 9.827, 5.404], [5.655, 10.096, 11.417], [7.304, 8.705, 6.032], [3.215, 1.61, 11.072], [0.727, 6.082, 9.326], [10.066, 7.034, 13.07], [8.863, 0.154, 9.71], [6.284, 5.747, 9.971], [3.648, 7.695, 10.915], [2.753, 4.66, 10.852], [7.601, 5.665, 6.114], [6.919, 4.729, 8.868], [8.614, 0.606, 11.262], [5.274, 9.017, 12.491], [7.612, 5.646, 7.737], [3.755, 5.358, 9.762], [9.173, 5.46, 5.668], [9.874, 0.034, 12.152], [2.057, 3.175, 7.656], [10.387, 9.056, 6.075], [0.797, 9.788, 10.08], [5.102, 0.3, 6.06], [6.525, 5.758, 11.578], [5.566, 8.991, 8.41], [1.297, 4.744, 10.114], [0.902, 10.208, 11.65], [8.3, 3.693, 11.242], [7.103, 7.134, 5.577], [5.294, 6.247, 12.503], [1.957, 2.213, 5.242], [9.416, 6.32, 11.796], [1.336, 4.87, 5.758], [5.762, 9.534, 9.897], [7.827, 6.703, 11.825], [3.211, 3.208, 11.396], [10.145, 6.722, 10.385], [2.964, 1.512, 9.496], [7.164, 0.169, 11.752], [4.892, 2.948, 18.404], [8.353, 4.382, 19.938], [8.375, 6.9, 20.171], [1.352, 7.186, 22.264], [4.902, 7.432, 16.324], [4.787, 6.901, 19.975], [8.351, 5.82, 23.739], [10.102, 4.521, 23.368], [4.854, 1.937, 22.267], [4.854, 5.818, 23.736], [10.103, 5.465, 19.65], [1.027, 8.338, 15.094], [1.3, 2.941, 18.217], [8.408, 8.135, 18.568], [6.6, 9.77, 23.366], [6.604, 4.524, 23.366], [10.02, 4.108, 18.035], [6.608, 0.212, 19.637], [6.6, 8.297, 21.974], [1.347, 4.383, 19.772], [1.351, 1.935, 22.268], [1.353, 9.628, 19.943], [1.35, 8.626, 23.789], [8.35, 0.568, 23.743], [4.766, 8.065, 18.212], [10.139, 0.303, 19.673], [10.1, 9.772, 23.367], [3.102, 3.047, 21.982], [10.102, 3.047, 21.98], [8.348, 8.627, 23.786], [4.855, 3.377, 23.793], [3.03, 9.314, 18.042], [1.371, 1.656, 20.039], [6.75, 6.881, 18.225], [8.638, 7.873, 15.563], [4.848, 0.568, 23.738], [10.102, 8.297, 21.976], [3.102, 8.298, 21.976], [3.155, 1.612, 18.054], [8.351, 7.185, 22.261], [3.094, 5.483, 19.648], [10.082, 9.388, 18.04], [4.851, 7.186, 22.262], [3.103, 4.521, 23.369], [10.104, 1.57, 18.112], [1.352, 5.816, 23.737], [10.115, 6.901, 18.219], [6.622, 5.489, 19.686], [3.033, 9.995, 14.623], [4.874, 4.371, 19.884], [1.31, 8.196, 18.552], [1.357, 6.922, 20.151], [8.352, 3.378, 23.793], [8.374, 9.612, 19.95], [10.099, 5.768, 21.781], [8.404, 1.647, 20.11], [8.352, 1.935, 22.268], [4.795, 1.654, 20.109], [1.351, 3.375, 23.796], [3.094, 0.519, 21.782], [0.234, 5.753, 15.424], [3.102, 5.77, 21.782], [10.097, 0.519, 21.783], [3.134, 0.282, 19.605], [4.851, 8.626, 23.79], [6.599, 0.52, 21.782], [8.359, 2.896, 18.456], [4.903, 9.633, 19.674], [1.348, 0.567, 23.741], [6.603, 5.77, 21.779], [6.604, 3.048, 21.979], [3.1, 9.773, 23.367], [10.108, 7.248, 14.846], [3.166, 4.172, 18.016], [8.268, 2.377, 16.416], [6.855, 9.4, 17.875], [7.272, 3.972, 14.682], [6.669, 4.193, 18.045], [9.835, 3.648, 15.028], [5.098, 3.001, 16.246], [5.375, 9.242, 14.754], [8.537, 10.465, 16.248], [3.212, 1.597, 15.608], [2.63, 5.593, 15.994], [1.493, 9.049, 12.58], [2.879, 6.816, 18.092], [6.76, 5.902, 16.021], [1.434, 3.053, 16.18], [6.573, 1.64, 18.258], [6.686, 2.559, 15.518]]}, "structure_after_r2SCAN": {"cell_angstrom": [10.5, 10.5, 29.0], "elements": "O O O O O O O O O O Si O O Si O Si O Si Si Si O O Si O Si Si O O O O O O O O O Si Si Si Si O O O O Si Si Si Si O O O O O O Si O Si Si Si O Si Si O O O Si O O O O O O O Hf O O Hf O O O Hf Hf O Hf O Hf Hf Hf Hf O Hf O O Hf O O O Hf Hf Hf O O O O O O O O O O O O Hf Hf O Hf Hf O O O Hf O O Hf O O O O O Hf O O O O O O Hf O O Hf O O O O Hf Ge O O O O O Sr O Sr Sr Sr Sr O O Sr O O Ge", "tags": "000000101001100110010111001110000001011111110011010100101011101010111111111211222211112211212122112222211112221211221211111121212122122122112222111111111111111111", "positions_angstrom": [[5.554, 1.892, 6.18], [6.562, 4.452, 5.672], [10.26, 9.547, 7.618], [0.335, 1.472, 8.736], [4.855, 10.169, 7.545], [3.696, 0.195, 5.204], [9.53, 4.612, 11.764], [0.95, 10.071, 5.291], [7.163, 0.544, 14.715], [6.982, 8.707, 7.646], [5.445, 3.518, 6.474], [3.337, 7.472, 13.699], [4.569, 0.838, 11.496], [2.313, 3.588, 6.108], [0.058, 5.784, 7.883], [3.574, 6.941, 9.44], [2.885, 5.552, 12.148], [0.138, 5.9, 6.269], [1.889, 1.726, 8.34], [3.884, 6.867, 12.295], [4.656, 7.613, 8.45], [2.018, 7.06, 8.967], [2.393, 8.818, 13.933], [8.035, 3.813, 9.62], [2.177, 0.62, 5.664], [10.296, 10.442, 8.946], [6.949, 4.187, 11.91], [1.864, 1.043, 11.8], [8.784, 2.146, 11.498], [8.821, 9.131, 5.587], [3.919, 3.954, 6.016], [5.776, 3.847, 8.064], [0.394, 7.495, 5.919], [2.238, 0.575, 7.272], [6.264, 9.827, 5.404], [5.663, 10.066, 11.42], [7.304, 8.705, 6.032], [3.215, 1.589, 11.054], [0.759, 6.071, 9.313], [10.218, 6.888, 13.058], [8.868, 0.107, 9.704], [6.328, 5.769, 9.975], [3.698, 7.654, 10.896], [2.807, 4.637, 10.807], [7.601, 5.665, 6.114], [6.919, 4.729, 8.868], [8.631, 0.557, 11.258], [5.33, 8.956, 12.476], [7.612, 5.646, 7.737], [3.792, 5.333, 9.704], [9.173, 5.46, 5.668], [9.898, -0.051, 12.136], [2.057, 3.175, 7.656], [10.387, 9.056, 6.075], [0.829, 9.786, 10.047], [5.102, 0.3, 6.06], [6.608, 5.744, 11.572], [5.566, 8.991, 8.41], [1.345, 4.73, 10.083], [0.939, 10.196, 11.616], [8.332, 3.643, 11.229], [7.103, 7.134, 5.577], [5.371, 6.208, 12.497], [1.957, 2.213, 5.242], [9.51, 6.252, 11.778], [1.336, 4.87, 5.758], [5.744, 9.541, 9.89], [7.921, 6.663, 11.861], [3.27, 3.186, 11.348], [10.199, 6.727, 10.371], [2.979, 1.482, 9.476], [7.163, 0.159, 11.713], [5.676, 2.54, 18.084], [9.142, 3.929, 19.629], [9.142, 6.454, 19.778], [2.124, 6.722, 21.918], [5.534, 6.998, 16.003], [5.542, 6.455, 19.684], [9.124, 5.356, 23.394], [10.874, 4.057, 23.023], [5.626, 1.472, 21.921], [5.626, 5.353, 23.39], [10.864, 5.054, 19.304], [1.148, 8.453, 14.939], [2.086, 2.53, 17.903], [9.147, 7.697, 18.133], [7.372, 9.305, 23.02], [7.377, 4.06, 23.021], [10.768, 3.716, 17.66], [7.373, -0.232, 19.275], [7.373, 7.833, 21.628], [2.107, 3.943, 19.417], [2.123, 1.471, 21.922], [2.12, 9.204, 19.632], [2.123, 8.162, 23.443], [9.122, 0.104, 23.397], [5.512, 7.618, 17.954], [10.89, -0.14, 19.325], [10.872, 9.307, 23.021], [3.875, 2.582, 21.636], [10.874, 2.583, 21.635], [9.121, 8.162, 23.44], [5.628, 2.913, 23.447], [3.782, 8.906, 17.699], [2.171, 1.22, 19.673], [7.421, 6.478, 17.909], [9.194, 7.357, 15.719], [5.621, 0.103, 23.393], [10.874, 7.832, 21.631], [3.874, 7.834, 21.631], [3.941, 1.218, 17.653], [9.124, 6.721, 21.916], [3.869, 5.042, 19.338], [10.852, 8.981, 17.72], [5.623, 6.721, 21.916], [3.875, 4.057, 23.023], [10.886, 1.174, 17.782], [2.125, 5.352, 23.391], [10.91, 6.488, 17.875], [7.41, 5.061, 19.362], [3.326, 9.931, 14.528], [5.665, 3.931, 19.57], [2.067, 7.792, 18.254], [2.114, 6.468, 19.818], [9.125, 2.914, 23.447], [9.122, 9.16, 19.558], [10.871, 5.304, 21.435], [9.173, 1.188, 19.768], [9.124, 1.47, 21.923], [5.546, 1.209, 19.748], [2.123, 2.91, 23.45], [3.866, 0.055, 21.436], [1.098, 5.613, 15.118], [3.874, 5.306, 21.436], [10.87, 0.054, 21.438], [3.892, -0.126, 19.236], [5.624, 8.161, 23.444], [7.371, 0.055, 21.436], [9.133, 2.469, 18.15], [5.66, 9.189, 19.336], [2.121, 0.102, 23.395], [7.376, 5.305, 21.433], [7.377, 2.584, 21.634], [3.872, 9.308, 23.021], [10.634, 6.982, 14.796], [3.97, 3.773, 17.694], [9.039, 1.966, 16.093], [7.58, 9.015, 17.507], [8.11, 3.591, 14.331], [7.474, 3.791, 17.73], [10.616, 3.453, 14.966], [5.931, 2.756, 15.906], [5.712, 9.038, 14.748], [9.336, 10.074, 15.885], [3.99, 1.542, 15.168], [3.444, 5.288, 15.719], [1.674, 9.081, 12.492], [3.656, 6.414, 17.82], [7.361, 5.454, 15.725], [2.216, 2.812, 15.87], [7.345, 1.238, 17.927], [7.487, 2.198, 15.182]]}, "run_times": ["melt and quench of 2 cells with the learned potential PET-MAD, 64 runs (162 atoms): 2,434 to 6,188 s each on 4 vCPUs (AMD EPYC, Intel Xeon).", "r²SCAN relaxation, 128 runs (162 atoms): 106 to 1,242 s each on 16 vCPUs (AMD EPYC, Intel Xeon).", "HSE06 single point, 4 runs (162 atoms): 413 to 866 s each on 16 vCPUs (AMD EPYC, Intel Xeon)."]}